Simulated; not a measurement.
{"formula": "HfZrCuZn", "space_group": "P4mm", "property": "magnetic ground state among collinear orders", "method": {"name": "r²SCAN", "program": "dft", "known_error": "On metals with no moment on V to Ni or in an f shell in our tests, it told rightly whether a magnet has a net moment or is an antiferromagnet in 4 of 7, gave moments to 7 of 18 that have no magnetic order, and made weak magnets' moments several times too large. Its competing phases and elements may have used any of our builds. Put on one zero, their energies agreed within 0.13 meV per atom in nine of ten, but about one magnetic run in fifty ended in another state."}, "notes": ["The moments are spins alone, and a site's is that within a sphere whose radius is about 0.4 of its atom's shortest bond.", "The values with spin–orbit coupling rest on a further run, with no atom moved and the spins started along c. All the others leave it out."], "caution": "Some of these results are doubtful; see the notes after them.", "values": {"magnetic_order": "ferromagnetic", "kind_of_order_is_decided_in_this_method": true, "net_moment_μB_per_formula_unit": 0.81, "magnetisation_T": 0.14, "site_moments_μB": {"Hf": [0.19, 0.13], "Zr": [0.34, 0.17], "Cu": 0.08}, "spin_polarisation_at_fermi_level_percent": -43, "with_spin_orbit": {"sizes_of_spin_moments_μB": {"Hf": 0.17, "Zr": 0.29}, "net_spin_moment_μB_per_formula_unit": 0.89}, "without_it_on_the_same_k_points": {"sizes_of_spin_moments_μB": {"Hf": 0.17, "Zr": {"from": 0.21, "to": 0.35}}, "net_spin_moment_μB_per_formula_unit": 0.87}, "list_of_orders": [{"order": "parallel spins (0.3 μB on only half of the Zr)", "energy_meV_per_magnetic_atom": -1.3}, {"order": "parallel spins", "energy_meV_per_magnetic_atom": 0}, {"order": "spins opposed in none of the Zr–Zr pairs at 3.25 Å and all of the Hf–Zr pairs at 3.42 Å (0.1 μB on Hf)", "energy_meV_per_magnetic_atom": 11.0}]}, "structure": {"cell": {"a": 3.249, "c": 6.662}, "sites": [["Hf", "1a", 0, 0, 0], ["Zr", "1a", 0, 0, 0.4866], ["Cu", "1b", 0.5, 0.5, 0.223], ["Zn", "1b", 0.5, 0.5, 0.7498]], "relaxed_in": "r²SCAN", "starting_structure": "a calculated one from the Alexandria database"}, "ground_state": {"method": "r²SCAN", "program": "dft", "energy_above_hull_meV_per_atom": 70}, "notes_on_the_results": {"notes": ["By their coarse meshes of k-points, the list's energies can be several meV off.", "The polarisation is averaged over about 0.1 eV, and is negative since it favours the minority spin.", "DFT often gives a metal weak moments that the real one lacks, so this one's may not be real.", "This is the lowest state found from 13 collinear starts. The list's distances and energies, per magnetic atom, are from rougher runs with fewer k-points, on the structure relaxed from parallel spins. With the full k-points, and relaxed only where that promised a gain, the best other state lies 10.5 meV per magnetic atom higher. The list leaves out further states, from +12.5 up. The atoms that count as magnetic here are half of the Hf and half of the Zr."]}}